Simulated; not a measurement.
{"material": "amorphous Si₅₇Mg₄₃ oxide", "family": "silicate glasses and oxynitrides", "design": {"base": "Si", "second": "Mg", "second_percent": 43, "third": null, "third_percent": 0, "fourth": null, "fourth_percent": 0, "nitrogen": 0}, "nominal_atomic_percent": {"Mg": 16.73, "O": 61.09, "Si": 22.18}, "method": "The learned potential PET-MAD-S 1.6 cooled 6 melts of about 99 atoms (starting temperature 3700 to 4200 K) at 81 to 93 K/ps, with its pressure corrected to DFT's, to 45% of their starting temperature, and then to 300 K in a few ps. r²SCAN+rVV10 then relaxed each glass's atoms and volume at 0 K. Springs kept the hot anions from pairing. So fast a quench leaves more disorder than a real glass has, and the composition may really crystallise or unmix. VASP then calculated the cells in r²SCAN+rVV10 at one k-point, without spin. A learned potential proposes how the ions follow a strain or a field, and directions in which it slides are pinned. That can leave one cell's modulus a fifth too high. The moduli are Voigt's averages, an upper bound. Neighbours are counted within 1.32 times the cation's usual distance to its three nearest anions, and their means are over the cations. The mean bond length averages each kind of bond's median. The formation energy is from the elements' crystals and molecules, with no correction. The electrons' responses are plain r²SCAN's. The spectrum is of independent electrons on a finer mesh, with the empty bands raised by HSE06's shift. Tauc's line is fitted where α is 30,000 to 200,000 per cm, and no gap is given where it ends well below the cells' lowest transitions. The index is at 633 nm, from ε∞ in a finite field, with that spectrum's dispersion.", "check_against_measurements": {"summary": "Against measurements on dense films and bulk glasses of oxides and oxynitrides, this method's mean error, and its root-mean-square error in a change, were: density 1% low and 5% (45 cases); Young's modulus 18% low and 21% (29 cases); index 1% high and 3% (34 cases); dielectric constant κ 3% low and 37% (76 cases); Tauc gap 13% low and 23% (31 cases, and 1 with no value). Over amorphous materials of all sorts, they were 1% high and 2% for 50 bond lengths, and 1% high and 13% for 53 coordination numbers. No formation energy or thermal conductivity was compared.", "properties": {"density": {"bar": "met", "least_change_taken_as_resolved": "12%"}, "Young's modulus": {"bar": "missed, with an error in a change of 21% (23% among films), against a bar of 11% and 64% for predicting no change", "least_change_taken_as_resolved": "26%"}, "refractive index": {"bar": "missed, with an error in a change of 4.1% among films, against a bar of 3.5% and 19% for predicting no change", "least_change_taken_as_resolved": "7%"}, "dielectric constant κ": {"bar": "missed, with an error in a change of 37% (45% among films), against a bar of 15% and 90% for predicting no change", "least_change_taken_as_resolved": "57%"}, "Tauc gap": {"bar": "missed, with an error in a change of 23%, against a bar of 9% and 39% for predicting no change", "least_change_taken_as_resolved": "26%"}, "mean bond length": {"bar": "missed, with an error in a change of 2.7% among films, against a bar of 2% and 22% for predicting no change", "least_change_taken_as_resolved": "4%"}, "mean coordination number": {"bar": "missed, with an error in a change of 13% (15% among films), against a bar of 10% and 69% for predicting no change", "least_change_taken_as_resolved": "17%"}}}, "density_g_per_cm3": {"mean": 2.671, "standard_error": 0.031, "cells": 6}, "youngs_modulus_gpa": {"mean": 90.072, "standard_error": 5.973, "cells": 6}, "refractive_index": {"mean": 1.569, "standard_error": 0.009, "cells": 4}, "static_dielectric_constant": {"mean": 6.45, "standard_error": 0.215, "cells": 4}, "tauc_gap_ev": {"mean": 5.896, "standard_error": 0.105, "cells": 4}, "mean_coordination": {"mean": 4.323, "standard_error": 0.014, "cells": 6}, "mean_bond_length_angstrom": {"mean": 1.814, "standard_error": 0.002, "cells": 6}, "formation_energy_ev_per_atom": {"mean": -2.979, "standard_error": 0.005, "cells": 6}, "neighbours": {"Mg": {"O": {"number": 4.74, "median_distance_angstrom": 2.026}}, "O": {"Mg": {"number": 1.302, "median_distance_angstrom": 2.026}, "Si": {"number": 1.453, "median_distance_angstrom": 1.623}}, "Si": {"O": {"number": 4.008, "median_distance_angstrom": 1.623}}}, "spectrum": {"note": "Near and below the gap it includes the defect states that so fast a quench leaves.", "photon_energy_ev": [4.9, 5.4, 5.9, 6.4, 6.9, 7.4, 7.9, 8.4, 8.9], "epsilon_2": [0.0, 0.001, 0.018, 0.059, 0.147, 0.278, 0.424, 0.606, 0.803]}, "notes_on_the_results": {"remarks": ["HSE06's highest filled and lowest empty levels at Γ, which may be a defect's, lie 5.67, 5.39, 5.49, 5.77 eV apart in the cells. It puts the six levels on each side of the gap 1.14 eV further apart, on average, than r²SCAN does.", "Tauc's line is fitted to the cells' mean r²SCAN spectrum of independent electrons, raised by that much, where α is 30,000 to 200,000 cm⁻¹. α first reaches 10,000 cm⁻¹ at 6.35 eV and 100,000 cm⁻¹ at 8.00 eV.", "The cells' own indices are 1.583, 1.544, 1.577, 1.574, and those cells' mean density is 2.679 g/cm³."]}, "run_times": ["melt and quench on the learned potential PET-MAD-S 1.6, 6 runs (98 to 100 atoms): 5,175 to 6,901 s each on 4 vCPUs (AMD EPYC).", "r²SCAN+rVV10 relaxation in VASP, 6 runs (98 to 100 atoms): 202 to 450 s each on 16 vCPUs (AMD EPYC, Intel Xeon).", "r²SCAN response to a field in VASP, 4 runs (98 to 100 atoms): 485 to 956 s each on 16 vCPUs (AMD EPYC, Intel Xeon).", "r²SCAN+rVV10 force constants in VASP, 4 runs (98 to 100 atoms): 389 to 696 s each on 16 vCPUs (AMD EPYC, Intel Xeon).", "r²SCAN+rVV10 elastic constants in VASP, 6 runs (98 to 100 atoms): 620 to 984 s each on 16 vCPUs (AMD EPYC, Intel Xeon).", "HSE06 levels in VASP, 4 runs (98 to 100 atoms): 87 to 128 s each on 16 vCPUs (AMD EPYC, Intel Xeon).", "r²SCAN optical spectrum in VASP, 4 runs (98 to 100 atoms): 309 to 447 s each on 16 vCPUs (AMD EPYC, Intel Xeon)."]}